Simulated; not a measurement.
{"formula": "Hf2Rh4Pd2B", "space_group": "I4/mmm", "property": "optical response and colour of a metal", "method": {"name": "r²SCAN", "program": "dft", "known_error": "In our tests on 21 metals, its reflectance near 633 nm missed the measured one by 4 percentage points in the median, but by 19 to 28 in copper, TiN and AuAl₂, and in an earlier test by 38 in VN."}, "notes": ["The spectrum is that of independent particles, without local fields or spin–orbit coupling. The free electrons' damping isn't calculated, but taken as 0.1 eV. The transitions between bands are smeared by 0.1 eV, and their lifetimes, which would smooth peaks and dips, are left out.", "A reflectance is a flat surface's at normal incidence, and the colour is that of its mirror reflection in daylight. They and ε are means over polarisations. The film is free-standing and has that mean ε, and the sunlight is AM1.5G. The sphere is far smaller than the wavelength, and a value for a range is a mean over photon energy. The dip is the lowest clear local minimum from 390 to 750 nm, and its place is only rough.", "The lowest plasmon is taken as the first energy at which ε₁ rises through zero with an ε₂ under 2, or under 5 if that zero is sharp. The strongest peak of energy loss can lie far higher. Over 8 eV ε₁ often grazes zero, so the plasmon can be many eV wide, and another zero could have counted. Its energy hasn't been tested against measurement."], "values": {"unscreened_plasma_energy_of_free_electrons_eV": 3.15, "least_unscreened_plasma_energy_over_polarisations_eV": 2.85, "polarisation_of_plasmon_and_onset": "across c", "lowest_plasmon_eV": 21.71, "interband_onset_eV": null, "reflectance_percent": {"450 nm": 54, "550 nm": 52, "633 nm": 56, "650 nm": 55}, "permittivity_at_633_nm": {"ε1": 14, "ε2": 30}, "dip_in_reflectance": {"wavelength_nm": 540, "reflectance_percent": 52}, "interband_ε2": {"0.5 eV": 22, "0.75 eV": 26, "1 eV": 13, "1.25 eV": 13, "1.5 eV": 25, "2 eV": 30, "3 eV": 23, "5 eV": 10}, "colour_CIELAB": {"L*": 78, "a*": 3, "b*": -1, "C*": 3}, "sunlight_absorbed_by_an_opaque_piece_percent": 47, "daylight_through_a_10_nm_film_percent": 17, "width_of_hyperbolic_range_eV": 0.0, "absorption_of_a_small_sphere_in_water_um2_per_um3": {"400 to 700 nm": 8.7, "700 to 1350 nm": 3.0}, "mean_interband_ε2_from_800_to_2500_nm": 19}, "structure": {"cell": {"a": 5.716, "c": 7.94}, "sites": [["Hf", "4d", 0, 0.5, 0.25], ["Pd", "4e", 0, 0, 0.261], ["Rh", "8h", 0.2537, 0.2537, 0], ["B", "2a", 0, 0, 0]], "relaxed_in": "r²SCAN", "starting_structure": "a guess, made by putting other elements into a known structure and scaling its cell"}, "ground_state": {"method": "r²SCAN", "program": "dft", "energy_above_hull_meV_per_atom": 12, "magnetic_order": "none"}, "notes_on_the_results": {"notes": ["The free electrons' plasma energy is 3.15 eV (3.3 across c and 2.8 along c). The plasmon is given for light polarised across c, where the crystal conducts best. That polarisation's ε₁ first rises through zero at 0.67 eV, but with an ε₂ of 31 that is too damped to count as a plasmon. The lowest zero that is sharp, or has little loss, is the plasmon at 21.71 eV.", "Up to 8 eV, the mean ε₂ of the transitions between bands has a local peak of 29 at 1.9 eV. For light polarised across c, the ε₂ of the transitions between bands is already over 1 at 0.3 eV, the lowest energy that is looked at, so no onset is given. A clear window, in which it stays under 1 just above the plasmon, is looked for only where the plasmon lies under 5 eV.", "At 633 nm, depending on the polarisation, it reflects 54% across c and 59% along c, a contrast of 4 points by the unrounded values.", "The absorption of a small sphere of it in water has no strong, clear peak between 0.5 and 5 eV, but rises to 51 μm² per μm³ by 5 eV. The sphere's plasmon needs ε₁ near −3.5 and a small ε₂.", "From 2.66 eV to 2.91 eV, ε₁ is negative for one polarisation and positive for another, and that is the widest of several such stretches. But to count as hyperbolic it has to be larger in size than ε₂ in both, and no such range is 0.05 eV wide. Within that stretch it comes nearest at 2.80 eV, where ε is 8.4 + 23i across c and −4.0 + 25i along c."]}, "run_times": {"this_property": ["r²SCAN single point with independent-particle optics (9 atoms, 8×8×8 k-mesh, 161 bands, k·p interpolation between the k-points): 88 s on 4 vCPUs (AMD EPYC)."]}}